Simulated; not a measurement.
{"formula": "RbKMg2Bi2", "space_group": "P4mm", "property": "refractive index and optical absorption", "method": {"name": "r²SCAN+rVV10 by independent particles, moved to HSE06's gap, without excitons, local fields, phonons or spin–orbit coupling", "program": "dft", "known_error": "In our test on PbTe, whose gap spin–orbit coupling nearly closes, this method falsely made it a solar cell of 28% efficiency."}, "notes": ["If p, d or f levels of Bi form a band edge, spin–orbit coupling mixes them, which can shrink the spread between polarisations.", "The onsets share the error of HSE06's gap. In our tests on 56 compounds of Tl, Pb or Bi, HSE06 without spin–orbit coupling missed the measured gap by 0.5 eV on average, and was usually too wide.", "The remaining notes are on the crystal's structure and ground state.", "The ground state's two gaps alone don't show whether spin–orbit coupling has inverted the bands.", "Without spin–orbit coupling, the gap in r²SCAN+rVV10 of a compound of Pb, Bi or Po can be far wider than the real one, as it is in PbTe and Bi₂Te₃.", "With spin–orbit coupling a gap in r²SCAN+rVV10 is usually too narrow, unless the bands are inverted, so it needn't be nearer the real one than the gap without."], "caution": "Some of these results are doubtful; see the notes after them.", "structure": {"cell": {"a": 4.909, "c": 8.512}, "sites": [["Rb", "1a", 0, 0, 0], ["K", "1b", 0.5, 0.5, 0.2996], ["Mg", "2c", 0.5, 0, 0.6439], ["Bi", "1a", 0, 0, 0.4426], ["Bi", "1b", 0.5, 0.5, 0.8436]], "relaxed_in": "r²SCAN+rVV10", "starting_structure": "a calculated one from the Open Quantum Materials Database"}, "values": {"refractive_index_at_long_wavelengths": 2.96, "electronic_permittivity": 8.77, "refractive_index_at_589_nm": 3.57, "refractive_index_at_589_nm_by_polarisation": {"across c": 3.6, "along c": 3.49}, "birefringence_at_long_wavelengths": 0.129, "birefringence_at_589_nm": 0.11, "abbe_number": null, "onset_of_direct_absorption_at_1_per_μm_eV": 1.09, "onset_above_band_gap_eV": 0.12, "onset_of_direct_absorption_at_10_per_μm_eV": 2.23, "direct_absorption_at_589_nm_per_μm": 7.5, "efficiency_of_an_ideal_solar_cell_0.5_μm_thick_by_direct_absorption_percent": 26.9}, "ground_state": {"method": "r²SCAN+rVV10", "program": "dft", "energy_above_hull_meV_per_atom": 3, "magnetic_order": "none"}, "notes_on_the_results": {"notes": ["Spin–orbit coupling takes much of HSE06's gap, so this spectrum, which lacks it, may be far from the real one.", "Every transition is moved up by 0.08 eV, which makes the least direct gap 1.01 eV, as in HSE06. The band gap in HSE06 is 0.97 eV, and without phonons nothing is absorbed between the two.", "The transition across r²SCAN+rVV10's least direct gap, at Γ, is allowed: its Kane energy 2|p|²/m is 6.38 eV, as a mean over polarisations (9.6 across c and 0.00 along c). That is summed over the 2 transitions within about 0.03 eV of the lowest.", "Some polarisation reaches 1 per μm at 1.05 eV, and at 1.52 eV all of them do, a spread of 0.47 eV. By axis, it is first reached at 1.05 eV across c and 1.52 eV along c.", "Up to 8 eV, the mean ε₂, smoothed by 0.1 eV, has a peak of 19 at 3.5 eV.", "Light of 589 nm lies above the direct gap, so the index there is the real part of a complex one, which we haven't tested and which can change fast with the wavelength. The mean index rises by 0.5634 from 656 to 486 nm, for an Abbe number of 4.6, which doesn't count, since the crystal absorbs at or near those wavelengths.", "Sunlight (AM1.5G) offers 49.8 mA/cm² above the band gap of 0.97 eV, of which a film 500 nm thick on a mirror, with no reflection at its front, absorbs 43.0. With only the radiative loss of a perfect absorber with that gap, a film's efficiency would be 26.9%.", "Spin–orbit coupling, which is left out, narrows the least direct gap by 0.61 eV, and may move the onsets by as much. The absorption at 589 nm could then be much stronger. A solar cell's efficiency could be far from this one.", "Spin–orbit coupling may invert these bands, which would make this spectrum's edge false."]}, "run_times": {"this_property": ["HSE06 single point (6 atoms, 72 k-points): 9 s on 16 vCPUs (AMD EPYC).", "r²SCAN+rVV10 single point with independent-particle optics (6 atoms, 150 k-points, 75-point k-mesh for the optics, 70 bands, k·p interpolation between the k-points): 63 s on 4 vCPUs (Intel Xeon).", "r²SCAN+rVV10 single point with independent-particle optics (6 atoms, 150 k-points, 1 k-point for the optics, 11 empty bands): 33 s on 4 vCPUs (Intel Xeon).", "Together these used 8.8 vCPU-minutes."]}}